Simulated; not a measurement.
{"formula": "Sc2ZrNi3Al3", "space_group": "Amm2", "property": "Bader charges", "method": {"name": "r²SCAN, with Bader's analysis of the density", "program": "our DFT code", "known_error": "In our tests on over 100 crystals, our DFT code's and VASP's mean charges of an element differed by 0.01 e in the median, and by about 0.3 e at most, in perchlorates, where our DFT code's match a calculation with all the electrons."}, "notes": ["Sites are numbered by element in the order of the structure's list, and are given only where an element's atoms differ by 0.05 e or more.", "A Bader charge is not an oxidation state: in a salt it's usually smaller, and in an alloy it also counts how the atoms share the space.", "Our own script averages the atoms' charges, and gives any maximum of the density on a bond between two like atoms of a non-metal or metalloid to those atoms.", "Electrons between the atoms, as in an electride, count as an atom's unless the density has a maximum there."], "values": {"mean_charges_e": {"Sc": 1.53, "Zr": 1.45, "Ni": -2.36, "Al": 0.86}, "charges_of_unlike_sites_e": {"Ni1": -3.02, "Ni2": -2.04}, "mean_basin_volumes_Å3": {"Sc": 11.0, "Zr": 14.5, "Ni": 23.1, "Al": 12.0}}, "structure": {"cell": {"a": 3.447, "b": 11.936, "c": 6.888}, "sites": [["Sc", "4d", 0, 0.2059, 0], ["Zr", "2a", 0, 0, 0.3796], ["Ni", "2a", 0, 0, 0.7913], ["Ni", "4e", 0.5, 0.1648, 0.2962], ["Al", "2b", 0.5, 0, 0.0402], ["Al", "4e", 0.5, 0.1254, 0.6699]], "relaxed_in": "r²SCAN", "starting_structure": "a calculated one from the Open Quantum Materials Database"}, "ground_state": {"method": "r²SCAN", "program": "our DFT code", "energy_above_hull_meV_per_atom": 3, "magnetic_order": "none"}, "run_times": {"this_property": ["Our DFT code, r²SCAN single point with Bader charges (9 atoms, 600 k-points): 46 s on 4 vCPUs (AMD EPYC)."]}}